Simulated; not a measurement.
{"formula": "BaCa6O(PO4)4", "space_group": "R-3m", "property": "shifts of the vibrations at Γ with pressure", "method": {"name": "harmonic modes at Γ, from force constants by perturbation theory in r²SCAN, in cells with 2% less and more volume, with the shape and atoms relaxed", "program": "The DFT code, with our own scripts for the modes and their slopes", "known_error": "In our tests on 14 insulators without moments, half of 62 measured slopes, all under 10 cm⁻¹ per GPa, were met within 0.4, and nine in ten within 1.1."}, "notes": ["A Grüneisen parameter is −d ln ν/d ln V, and a slope is that times the frequency over the bulk modulus, both at zero pressure and 0 K.", "In our tests, two codes' Grüneisen parameters differed by up to 0.15 for lines above 170 cm⁻¹, and mostly by up to 0.4 for those from 90 to 150, and none under 90 was compared. For a line near 90 cm⁻¹ that pressure softens fast, they were −5.9 and −4.4.", "Polar modes are taken at their transverse frequencies.", "Wavevectors q are in the reciprocal axes of the conventional cell.", "The remaining notes are on the crystal's structure and ground state.", "A measured crystal that otherwise matches it is reported with a distortion to a lower symmetry, which the calculated one lacks.", "The gap in r²SCAN is typically 20 to 30% too narrow, by our tests."], "caution": "Some of these results are doubtful; see the notes after them.", "values": {"highest_mode_slope_cm-1_per_GPa": 6.1, "highest_mode_gruneisen_parameter": 0.56, "least_gruneisen_parameter_of_modes_from_50_cm-1": -2.6, "modes": [{"frequency_cm-1": 68, "symmetry": "Eg", "allowed_in": "Raman", "gruneisen_parameter": -2.6, "slope_cm-1_per_GPa": -1.8, "kinetic_energy_and_motion": "O 55%, Ca 44%"}, {"frequency_cm-1": 75, "symmetry": "Eu", "allowed_in": "infrared", "gruneisen_parameter": 1.8, "slope_cm-1_per_GPa": 1.4, "kinetic_energy_and_motion": "O 47%, Ba 34%, Ca 17%"}, {"frequency_cm-1": 95, "symmetry": "Eu", "allowed_in": "infrared", "gruneisen_parameter": 0.8, "slope_cm-1_per_GPa": 0.7, "kinetic_energy_and_motion": "Ba 45%, O 31%, Ca 21%"}, {"frequency_cm-1": 97, "symmetry": "A2u", "allowed_in": "infrared", "gruneisen_parameter": 2.8, "slope_cm-1_per_GPa": 2.7, "kinetic_energy_and_motion": "Ba 81%"}, {"frequency_cm-1": 116, "symmetry": "A2g", "allowed_in": "neither Raman nor infrared", "gruneisen_parameter": 3.0, "slope_cm-1_per_GPa": 3.5, "kinetic_energy_and_motion": "O 98%; turns PO₄ groups"}, {"frequency_cm-1": 116, "symmetry": "Eg", "allowed_in": "Raman", "gruneisen_parameter": 2.0, "slope_cm-1_per_GPa": 2.3, "kinetic_energy_and_motion": "Ca 64%, O 26%"}, {"frequency_cm-1": 123, "symmetry": "A2g", "allowed_in": "neither Raman nor infrared", "gruneisen_parameter": -0.7, "slope_cm-1_per_GPa": -0.9, "kinetic_energy_and_motion": "Ca 63%, O 37%"}, {"frequency_cm-1": 146, "symmetry": "A1g", "allowed_in": "Raman", "gruneisen_parameter": 1.5, "slope_cm-1_per_GPa": 2.2, "kinetic_energy_and_motion": "O 65%, P 26%; shifts PO₄ groups"}, {"frequency_cm-1": 155, "symmetry": "A1u", "allowed_in": "neither Raman nor infrared", "gruneisen_parameter": 0.3, "slope_cm-1_per_GPa": 0.4, "kinetic_energy_and_motion": "Ca 68%, O 32%"}, {"frequency_cm-1": 156, "symmetry": "Eu", "allowed_in": "infrared", "gruneisen_parameter": 2.9, "slope_cm-1_per_GPa": 4.5, "kinetic_energy_and_motion": "Ca 51%, O 33%, P 15%"}, {"frequency_cm-1": 172, "symmetry": "A2u", "allowed_in": "infrared", "gruneisen_parameter": 0.82, "slope_cm-1_per_GPa": 1.4, "kinetic_energy_and_motion": "Ca 44%, O 39%, P 16%"}, {"frequency_cm-1": 178, "symmetry": "Eg", "allowed_in": "Raman", "gruneisen_parameter": 0.99, "slope_cm-1_per_GPa": 1.8, "kinetic_energy_and_motion": "O 41%, Ca 37%, P 22%; shifts PO₄ groups"}, {"frequency_cm-1": 180, "symmetry": "Eu", "allowed_in": "infrared", "gruneisen_parameter": 2.77, "slope_cm-1_per_GPa": 5.0, "kinetic_energy_and_motion": "O 47%, Ca 38%"}, {"frequency_cm-1": 184, "symmetry": "A1u", "allowed_in": "neither Raman nor infrared", "gruneisen_parameter": 1.88, "slope_cm-1_per_GPa": 3.5, "kinetic_energy_and_motion": "O 97%; turns PO₄ groups"}, {"frequency_cm-1": 194, "symmetry": "Eg", "allowed_in": "Raman", "gruneisen_parameter": 2.21, "slope_cm-1_per_GPa": 4.3, "kinetic_energy_and_motion": "O 50%, P 28%, Ca 22%; shifts PO₄ groups"}, {"frequency_cm-1": 212, "symmetry": "A1g", "allowed_in": "Raman", "gruneisen_parameter": 1.46, "slope_cm-1_per_GPa": 3.1, "kinetic_energy_and_motion": "O 63%, P 28%; shifts PO₄ groups"}, {"frequency_cm-1": 217, "symmetry": "Eg", "allowed_in": "Raman", "gruneisen_parameter": 1.6, "slope_cm-1_per_GPa": 3.5, "kinetic_energy_and_motion": "O 73%, Ca 26%; turns PO₄ groups"}, {"frequency_cm-1": 225, "symmetry": "A2u", "allowed_in": "infrared", "gruneisen_parameter": 2.97, "slope_cm-1_per_GPa": 6.7, "kinetic_energy_and_motion": "O 58%, Ca 26%, P 16%; shifts PO₄ groups"}, {"frequency_cm-1": 229, "symmetry": "Eu", "allowed_in": "infrared", "gruneisen_parameter": 1.29, "slope_cm-1_per_GPa": 3.0, "kinetic_energy_and_motion": "O 93%; turns PO₄ groups"}, {"frequency_cm-1": 257, "symmetry": "Eg", "allowed_in": "Raman", "gruneisen_parameter": 2.12, "slope_cm-1_per_GPa": 5.5, "kinetic_energy_and_motion": "O 63%, Ca 35%; turns PO₄ groups"}, {"frequency_cm-1": 263, "symmetry": "Eu", "allowed_in": "infrared", "gruneisen_parameter": 2.12, "slope_cm-1_per_GPa": 5.6, "kinetic_energy_and_motion": "Ca 76%, O 22%"}, {"frequency_cm-1": 265, "symmetry": "A1g", "allowed_in": "Raman", "gruneisen_parameter": 0.74, "slope_cm-1_per_GPa": 2.0, "kinetic_energy_and_motion": "Ca 86%"}, {"frequency_cm-1": 271, "symmetry": "A2g", "allowed_in": "neither Raman nor infrared", "gruneisen_parameter": 2.94, "slope_cm-1_per_GPa": 8.1, "kinetic_energy_and_motion": "O 65%, Ca 35%; turns PO₄ groups"}, {"frequency_cm-1": 272, "symmetry": "A1u", "allowed_in": "neither Raman nor infrared", "gruneisen_parameter": 2.87, "slope_cm-1_per_GPa": 7.9, "kinetic_energy_and_motion": "O 71%, Ca 29%; turns PO₄ groups"}, {"frequency_cm-1": 283, "symmetry": "Eu", "allowed_in": "infrared", "gruneisen_parameter": 2.61, "slope_cm-1_per_GPa": 7.5, "kinetic_energy_and_motion": "Ca 49%, O 38%"}, {"frequency_cm-1": 291, "symmetry": "Eg", "allowed_in": "Raman", "gruneisen_parameter": 2.57, "slope_cm-1_per_GPa": 7.5, "kinetic_energy_and_motion": "Ca 67%, O 26%"}, {"frequency_cm-1": 292, "symmetry": "A2u", "allowed_in": "infrared", "gruneisen_parameter": 2.43, "slope_cm-1_per_GPa": 7.2, "kinetic_energy_and_motion": "O 49%, Ca 44%"}, {"frequency_cm-1": 327, "symmetry": "Eu", "allowed_in": "infrared", "gruneisen_parameter": 1.44, "slope_cm-1_per_GPa": 4.8, "kinetic_energy_and_motion": "O 90%"}, {"frequency_cm-1": 328, "symmetry": "A1g", "allowed_in": "Raman", "gruneisen_parameter": 1.66, "slope_cm-1_per_GPa": 5.5, "kinetic_energy_and_motion": "Ca 90%"}, {"frequency_cm-1": 354, "symmetry": "A2u", "allowed_in": "infrared", "gruneisen_parameter": 1.2, "slope_cm-1_per_GPa": 4.3, "kinetic_energy_and_motion": "O 49%, Ca 49%"}, {"frequency_cm-1": 418, "symmetry": "Eg", "allowed_in": "Raman", "gruneisen_parameter": 0.57, "slope_cm-1_per_GPa": 2.4, "kinetic_energy_and_motion": "O 99%; bends PO₄ groups"}, {"frequency_cm-1": 433, "symmetry": "Eu", "allowed_in": "infrared", "gruneisen_parameter": 0.56, "slope_cm-1_per_GPa": 2.4, "kinetic_energy_and_motion": "O 99%; bends PO₄ groups"}, {"frequency_cm-1": 436, "symmetry": "Eg", "allowed_in": "Raman", "gruneisen_parameter": 0.77, "slope_cm-1_per_GPa": 3.4, "kinetic_energy_and_motion": "O 98%; bends PO₄ groups"}, {"frequency_cm-1": 470, "symmetry": "Eu", "allowed_in": "infrared", "gruneisen_parameter": 0.71, "slope_cm-1_per_GPa": 3.4, "kinetic_energy_and_motion": "O 99%; bends PO₄ groups"}, {"frequency_cm-1": 550, "symmetry": "Eu", "allowed_in": "infrared", "gruneisen_parameter": 0.2, "slope_cm-1_per_GPa": 1.1, "kinetic_energy_and_motion": "O 76%, P 24%; bends PO₄ groups"}, {"frequency_cm-1": 555, "symmetry": "A2u", "allowed_in": "infrared", "gruneisen_parameter": 0.2, "slope_cm-1_per_GPa": 1.1, "kinetic_energy_and_motion": "O 69%, P 29%; bends PO₄ groups"}, {"frequency_cm-1": 562, "symmetry": "A1g", "allowed_in": "Raman", "gruneisen_parameter": 0.2, "slope_cm-1_per_GPa": 1.1, "kinetic_energy_and_motion": "O 70%, P 29%; bends PO₄ groups"}, {"frequency_cm-1": 578, "symmetry": "Eg", "allowed_in": "Raman", "gruneisen_parameter": 0.24, "slope_cm-1_per_GPa": 1.4, "kinetic_energy_and_motion": "O 80%, P 20%; bends PO₄ groups"}, {"frequency_cm-1": 581, "symmetry": "Eu", "allowed_in": "infrared", "gruneisen_parameter": 0.38, "slope_cm-1_per_GPa": 2.2, "kinetic_energy_and_motion": "O 75%, P 24%; bends PO₄ groups"}, {"frequency_cm-1": 587, "symmetry": "A2u", "allowed_in": "infrared", "gruneisen_parameter": 0.32, "slope_cm-1_per_GPa": 1.9, "kinetic_energy_and_motion": "O 74%, P 25%; bends PO₄ groups"}, {"frequency_cm-1": 597, "symmetry": "A1g", "allowed_in": "Raman", "gruneisen_parameter": 0.36, "slope_cm-1_per_GPa": 2.2, "kinetic_energy_and_motion": "O 71%, P 25%; bends PO₄ groups"}, {"frequency_cm-1": 603, "symmetry": "Eg", "allowed_in": "Raman", "gruneisen_parameter": 0.39, "slope_cm-1_per_GPa": 2.4, "kinetic_energy_and_motion": "O 77%, P 21%; bends PO₄ groups"}, {"frequency_cm-1": 931, "symmetry": "A2u", "allowed_in": "infrared", "gruneisen_parameter": 0.51, "slope_cm-1_per_GPa": 4.8, "kinetic_energy_and_motion": "O 98%; stretches P–O symmetrically"}, {"frequency_cm-1": 934, "symmetry": "A1g", "allowed_in": "Raman", "gruneisen_parameter": 0.52, "slope_cm-1_per_GPa": 5.0, "kinetic_energy_and_motion": "O 98%; stretches P–O symmetrically"}, {"frequency_cm-1": 977, "symmetry": "A2u", "allowed_in": "infrared", "gruneisen_parameter": 0.57, "slope_cm-1_per_GPa": 5.7, "kinetic_energy_and_motion": "O 99%; stretches P–O symmetrically"}, {"frequency_cm-1": 978, "symmetry": "A1g", "allowed_in": "Raman", "gruneisen_parameter": 0.57, "slope_cm-1_per_GPa": 5.6, "kinetic_energy_and_motion": "O 98%; stretches P–O symmetrically"}, {"frequency_cm-1": 1006, "symmetry": "A2u", "allowed_in": "infrared", "gruneisen_parameter": 0.55, "slope_cm-1_per_GPa": 5.6, "kinetic_energy_and_motion": "O 59%, P 41%; stretches P–O antisymmetrically"}, {"frequency_cm-1": 1011, "symmetry": "A1g", "allowed_in": "Raman", "gruneisen_parameter": 0.57, "slope_cm-1_per_GPa": 5.8, "kinetic_energy_and_motion": "O 60%, P 40%; stretches P–O antisymmetrically"}, {"frequency_cm-1": 1032, "symmetry": "Eg", "allowed_in": "Raman", "gruneisen_parameter": 0.34, "slope_cm-1_per_GPa": 3.6, "kinetic_energy_and_motion": "O 56%, P 44%; stretches P–O antisymmetrically"}, {"frequency_cm-1": 1032, "symmetry": "Eu", "allowed_in": "infrared", "gruneisen_parameter": 0.34, "slope_cm-1_per_GPa": 3.5, "kinetic_energy_and_motion": "O 57%, P 43%; stretches P–O antisymmetrically"}, {"frequency_cm-1": 1039, "symmetry": "A1g", "allowed_in": "Raman", "gruneisen_parameter": 0.58, "slope_cm-1_per_GPa": 6.1, "kinetic_energy_and_motion": "O 60%, P 40%; stretches P–O antisymmetrically"}, {"frequency_cm-1": 1073, "symmetry": "Eg", "allowed_in": "Raman", "gruneisen_parameter": 0.56, "slope_cm-1_per_GPa": 6.1, "kinetic_energy_and_motion": "O 58%, P 42%; stretches P–O antisymmetrically"}, {"frequency_cm-1": 1077, "symmetry": "Eu", "allowed_in": "infrared", "gruneisen_parameter": 0.56, "slope_cm-1_per_GPa": 6.0, "kinetic_energy_and_motion": "O 58%, P 42%; stretches P–O antisymmetrically"}, {"frequency_cm-1": 1092, "symmetry": "A2u", "allowed_in": "infrared", "gruneisen_parameter": 0.56, "slope_cm-1_per_GPa": 6.1, "kinetic_energy_and_motion": "O 58%, P 42%; stretches P–O antisymmetrically"}], "bulk_modulus_GPa": 99, "percent_change_of_axes_for_1_percent_of_volume": {"a": 0.31, "c": 0.39}}, "structure": {"cell": {"a": 7.094, "c": 25.054}, "sites": [["Ba", "3a", 0, 0, 0], ["Ca", "18h", 0.1553, 0.8447, 0.4361], ["P", "6c", 0, 0, 0.1334], ["P", "6c", 0, 0, 0.317], ["O", "3b", 0, 0, 0.5], ["O", "6c", 0, 0, 0.1951], ["O", "6c", 0, 0, 0.3792], ["O", "18h", 0.1174, 0.8826, 0.7048], ["O", "18h", 0.1187, 0.8813, 0.1146]], "relaxed_in": "r²SCAN", "starting_structure": "a measured one from the Crystallography Open Database"}, "ground_state": {"method": "r²SCAN", "program": "dft", "energy_above_hull_meV_per_atom": 0, "magnetic_order": "none"}, "notes_on_the_results": {"notes": ["Its harmonic spectrum, by frozen waves, has a mode of 46i cm⁻¹ at q = (0, 1/2, 1), so the crystal may distort at 0 K, and all of this is for the undistorted structure.", "The remaining notes are on the crystal's structure and ground state.", "The crystal's relaxation began in space group C2/m with 28 atoms in the primitive cell, and ended within 0.03 Å of the higher symmetry of space group R-3m."]}, "run_times": {"this_property": ["r²SCAN relaxation in a fixed cell, 7 runs (28 atoms, 108 k-points): from 14 s (1 step) to 40 s (6 steps) on 16 vCPUs (AMD EPYC), summing to 3.2 min.", "r²SCAN DFPT Γ-point phonons with their ground state, 3 runs (28 atoms, 30 k-points): 52 to 58 s each on 16 vCPUs (AMD EPYC), summing to 2.7 min.", "Together these used 95 vCPU-minutes."]}}